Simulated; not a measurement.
{"formula": "C", "crystal": "diamond", "space_group": "Fd-3m", "property": "how much a point defect lowers the lattice thermal conductivity", "of": {"defect": "Se on C's site", "site": "8a (0.125, 0.125, 0.125)", "charge": 1, "unpaired_electrons": 1, "guest's_distance_from_that_site_in_r²SCAN_Å": 0.15, "masses_amu": {"Se": 79.0, "C": 12.0}, "1e20_per_cm3_as_percent_of_the_atoms": 0.056}, "series": ["Defects on C's site in diamond, at a charge of +1, as scatterers of heat", "Se on C's site in diamond, at each charge, as a scatterer of heat", "Se on C's site in different crystals, at a charge of +1, as a scatterer of heat"], "method": {"programs": "VASP 6.6.1 for the forces, phono3py 4.13 for three-phonon scattering and the Boltzmann equation, FourPhonon 1.3 for four-phonon scattering, and our own scripts for the sum over the three lowest branches, isotope scattering (by Tamura's formula), relaxations, force constants and T-matrix", "steps": ["The defect's spin and starting structure were taken from a separate search of ours in VASP, among several structures. By that search's energies in r²SCAN, set against HSE06's band edges, this is its stable charge for Fermi levels from 2.85 to 3.92 eV above the valence-band top, in a gap of 5.3 eV.", "It was relaxed in r²SCAN in supercells of 64 and 216 sites, and from r²SCAN's structure in HSE06 and in PBEsol in 64, each at that method's own lattice constants, in a uniform background charge, with its spin held. Since one k-point can distort a defect in the small supercell, r²SCAN relaxed it there with 4 symmetric ones, and the force that one alone then leaves was taken out of the other two methods' first relaxations. Its distances and stretching constants are given for the large supercell in r²SCAN, and for the small one in the other two. ", "In each of those, force constants were calculated for the guest and its first neighbours, and for any far-moved or spin-bearing atoms and their neighbours, by moves of ±0.02 Å, with symmetry used for equivalent atoms. In r²SCAN's small supercell that was done for the nearest 17 atoms, out to about the second neighbours, and every method takes the outer ones' part from there. HSE06 and PBEsol take the change from the small supercell to the large one from r²SCAN. Further out, to about 7 Å, the change in the force constants comes from the defect's strain and the pure crystal's third-order constants.", "Each phonon's rate of scattering is the T-matrix's, which holds to all orders for one defect in an endless crystal (after Mingo and others, 2010). It's averaged over the defect's orientations, multiplied by the concentration, and added to the phonon's other rates. A rate that is given for a frequency is a weighted mean over the phonons within about 12% of it, each scaled to it as the fourth power (or within about 20% and as the square, for the pure crystal's). So near a sharp resonance it can be far from the rate at that very frequency. Mass and bonds interfere, so their separate parts don't add up to the whole. A resonance here is a frequency at which one scattering channel's phase shift rises through an odd multiple of π/2, where that channel scatters as strongly as it can. It may be sharp or very broad, and is counted only if the shift goes on by at least 0.1π before it falls back. The shifts are found with the crystal's spectrum smoothed over about 0.2% of its highest frequency, so a resonance that needs a sharper feature of that spectrum, such as a flat band's edge, isn't counted. In 200 tests on coarser grids of frequencies and wavevectors, 96% gave the same result within 3%. In the others the lowest resonance moved by up to 60%, or was found on only one grid.", "The pure crystal was relaxed in each method, at 0 K and with no thermal expansion. HSE06's was relaxed in r²SCAN with the hybrid's change in the forces and stress added, as found in a supercell of 64 atoms.", "Its harmonic force constants come from moving each atom by ±0.02 Å, in r²SCAN in a supercell of 216 atoms. HSE06's and PBEsol's are those, plus the method's own difference from r²SCAN in 64 atoms. Each supercell has one k-point, away from Γ, and a cutoff of 420 eV.", "Its third- and fourth-order constants were fitted to the forces in small, randomly shaken supercells, in r²SCAN and in PBEsol. HSE06 has no fit of its own. It takes r²SCAN's, with the third order multiplied by 1.06, the ratio of the two methods' cubic forces in one shaken supercell.", "The conductivity is the lattice's alone, with three-phonon, four-phonon and natural isotope scattering, and is a mean over directions unless one is named. Relaxation times were summed over a mesh of 29,791 wavevectors, except in the three lowest branches, which our own script summed over 6,000 distinct ones that crowd towards Γ. There the three- and four-phonon rates are interpolated, with the three-phonon ones near Γ calculated on meshes two and four times as fine. For longer waves than were calculated, both are taken to fall as the square of the frequency. What the full solution of the Boltzmann equation adds to the relaxation times' result was taken from a mesh of 9,261 wavevectors, and the tunnelling between branches was added."], "known_error": "This method missed our pass mark against measurements at 300 K. For 11 impurities that give few free carriers, r²SCAN's added thermal resistivity is typically off by a factor of 1.6, either way, where the mark was 1.5. The worst three are off by 2.5 to 3, and the conductivity itself typically by 22%. Of 21 pairs of their samples that differ clearly, 15 are in the right order. A twelfth impurity gave no result. It's much worse for dopants that give free carriers. For five in Si, 3C-SiC and GaN, the measured added resistivity is typically four times r²SCAN's, and can be far more, probably because the carriers' own scattering is left out. So these values aren't those of a crystal with that many free carriers. The change in the force constants is cut off beyond the nearest atoms, in every method alike. Against r²SCAN's own forces for a frozen sound wave, on ten dopants, that put the bonds' part of the scattering off by about 10% in the middle of the acoustic band, and by a typical factor of 1.5 (2.7 at worst) at the lowest frequencies tested, either way. Against published calculations of 12 defects, r²SCAN's added resistivity is within 40% for nine. For three shallow dopants it's about two to four times smaller than theirs, which we haven't explained."}, "results": {"r²SCAN": {"mean_conductivity_at_300_K_without_free_carriers_W_per_m_K": {"pure": 2250, "1e17 per cm³": 2210, "1e18 per cm³": 1970, "1e19 per cm³": 1170, "1e20 per cm³": 378, "1e21 per cm³": 105}, "defects_per_cm3_that_lower_it_by": {"a tenth": 7.3e+17, "half": 1.1e+19}, "with_1e20_defects_per_cm3": {"fall_at_300_K_percent": 83, "added_thermal_resistivity_at_300_K_m_K_per_kW": 2.2, "conductivity_at_300_K_with_part_of_the_scattering_W_per_m_K": {"the change of mass alone": 557, "the change of the bonds alone": 510}, "other_conductivities_W_per_m_K": {"at 200 K": {"pure": 4770, "with_defects": 567}, "at 400 K": {"pure": 1540, "with_defects": 351}, "at 600 K": {"pure": 964, "with_defects": 329}, "with boundaries that limit free paths to 20 nm, at 300 K": {"pure": 77.9, "with_defects": 57.5}, "with boundaries that limit free paths to 100 nm, at 300 K": {"pure": 314, "with_defects": 134}, "with boundaries that limit free paths to 1000 nm, at 300 K": {"pure": 1220, "with_defects": 217}}, "below_which_half_of_the_heat_is_carried_by_relaxation_times_at_300_K": {"frequency_THz": {"pure": 14}, "free_path_nm": {"pure": 500}}, "mean_scattering_rates_of_phonons_at_300_K_per_ns": {"4 THz": {"by_the_defects": 5.0, "by_their_mass_alone": 1.9, "by_their_bonds_alone": 2.5, "in_the_pure_crystal": 4.3}, "6 THz": {"by_the_defects": 65, "by_their_mass_alone": 18, "by_their_bonds_alone": 19, "in_the_pure_crystal": 8.7}, "8 THz": {"by_the_defects": 830, "by_their_mass_alone": 200, "by_their_bonds_alone": 120, "in_the_pure_crystal": 13}, "12 THz": {"by_the_defects": 270, "by_their_mass_alone": 200, "by_their_bonds_alone": 240, "in_the_pure_crystal": 19}, "16 THz": {"by_the_defects": 170, "by_their_mass_alone": 71, "by_their_bonds_alone": 110, "in_the_pure_crystal": 21}, "24 THz": {"by_the_defects": 140, "by_their_mass_alone": 75, "by_their_bonds_alone": 92, "in_the_pure_crystal": 40}}}, "lowest_resonance": {"frequency_THz": 7.8}, "the_guest's_neighbours": [{"to": "3 C", "distance_Å": 1.8, "stretching_constant_eV_per_Å2": 15.3}, {"to": "1 C", "distance_Å": 1.85, "stretching_constant_eV_per_Å2": 14.9}], "C's_neighbours_in_the_pure_crystal": [{"to": "4 C", "distance_Å": 1.54, "stretching_constant_eV_per_Å2": 13.8}], "principal_stiffnesses_against_moving_that_atom_alone_eV_per_Å2": {"Se": [36.7, 48.1, 48.1], "C in the pure crystal": [46.2, 46.2, 46.2]}}, "HSE06": {"mean_conductivity_at_300_K_without_free_carriers_W_per_m_K": {"pure": 2510, "1e17 per cm³": 2460, "1e18 per cm³": 2170, "1e19 per cm³": 1290, "1e20 per cm³": 415, "1e21 per cm³": 114}, "defects_per_cm3_that_lower_it_by": {"a tenth": 6.7e+17, "half": 1.1e+19}, "with_1e20_defects_per_cm3": {"fall_at_300_K_percent": 83, "added_thermal_resistivity_at_300_K_m_K_per_kW": 2.0, "conductivity_at_300_K_with_part_of_the_scattering_W_per_m_K": {"the change of mass alone": 605, "the change of the bonds alone": 569}, "other_conductivities_W_per_m_K": {"at 200 K": {"pure": 5440, "with_defects": 622}, "at 400 K": {"pure": 1700, "with_defects": 384}, "at 600 K": {"pure": 1060, "with_defects": 361}, "with boundaries that limit free paths to 20 nm, at 300 K": {"pure": 79.3, "with_defects": 59.0}, "with boundaries that limit free paths to 100 nm, at 300 K": {"pure": 323, "with_defects": 139}, "with boundaries that limit free paths to 1000 nm, at 300 K": {"pure": 1300, "with_defects": 230}}, "below_which_half_of_the_heat_is_carried_by_relaxation_times_at_300_K": {"frequency_THz": {"pure": 14}, "free_path_nm": {"pure": 580}}, "mean_scattering_rates_of_phonons_at_300_K_per_ns": {"4 THz": {"by_the_defects": 4.7, "by_their_mass_alone": 1.8, "by_their_bonds_alone": 2.4, "in_the_pure_crystal": 3.3}, "6 THz": {"by_the_defects": 60, "by_their_mass_alone": 16, "by_their_bonds_alone": 18, "in_the_pure_crystal": 6.9}, "8 THz": {"by_the_defects": 820, "by_their_mass_alone": 170, "by_their_bonds_alone": 110, "in_the_pure_crystal": 11}, "12 THz": {"by_the_defects": 270, "by_their_mass_alone": 210, "by_their_bonds_alone": 250, "in_the_pure_crystal": 17}, "16 THz": {"by_the_defects": 180, "by_their_mass_alone": 74, "by_their_bonds_alone": 120, "in_the_pure_crystal": 19}, "24 THz": {"by_the_defects": 130, "by_their_mass_alone": 75, "by_their_bonds_alone": 90, "in_the_pure_crystal": 38}}}, "lowest_resonance": {"frequency_THz": 7.9}, "the_guest's_neighbours": [{"to": "3 C", "distance_Å": 1.78, "stretching_constant_eV_per_Å2": 18.5}, {"to": "1 C", "distance_Å": 1.83, "stretching_constant_eV_per_Å2": 15.0}], "C's_neighbours_in_the_pure_crystal": [{"to": "4 C", "distance_Å": 1.53, "stretching_constant_eV_per_Å2": 15.6}], "principal_stiffnesses_against_moving_that_atom_alone_eV_per_Å2": {"Se": [39.1, 50.8, 50.8], "C in the pure crystal": [48.9, 48.9, 48.9]}}, "PBEsol": {"mean_conductivity_at_300_K_without_free_carriers_W_per_m_K": {"pure": 2220, "1e17 per cm³": 2180, "1e18 per cm³": 1940, "1e19 per cm³": 1160, "1e20 per cm³": 361, "1e21 per cm³": 93.6}, "defects_per_cm3_that_lower_it_by": {"a tenth": 7.1e+17, "half": 1.1e+19}, "with_1e20_defects_per_cm3": {"fall_at_300_K_percent": 84, "added_thermal_resistivity_at_300_K_m_K_per_kW": 2.3, "conductivity_at_300_K_with_part_of_the_scattering_W_per_m_K": {"the change of mass alone": 559, "the change of the bonds alone": 476}, "other_conductivities_W_per_m_K": {"at 200 K": {"pure": 4770, "with_defects": 507}, "at 400 K": {"pure": 1510, "with_defects": 346}, "at 600 K": {"pure": 934, "with_defects": 328}, "with boundaries that limit free paths to 20 nm, at 300 K": {"pure": 79.5, "with_defects": 59.2}, "with boundaries that limit free paths to 100 nm, at 300 K": {"pure": 319, "with_defects": 138}, "with boundaries that limit free paths to 1000 nm, at 300 K": {"pure": 1210, "with_defects": 219}}, "below_which_half_of_the_heat_is_carried_by_relaxation_times_at_300_K": {"frequency_THz": {"pure": 14}, "free_path_nm": {"pure": 490}}, "mean_scattering_rates_of_phonons_at_300_K_per_ns": {"4 THz": {"by_the_defects": 8.8, "by_their_mass_alone": 2.0, "by_their_bonds_alone": 4.8, "in_the_pure_crystal": 4.1}, "6 THz": {"by_the_defects": 280, "by_their_mass_alone": 20, "by_their_bonds_alone": 49, "in_the_pure_crystal": 8.2}, "8 THz": {"by_the_defects": 560, "by_their_mass_alone": 240, "by_their_bonds_alone": 410, "in_the_pure_crystal": 13}, "12 THz": {"by_the_defects": 250, "by_their_mass_alone": 170, "by_their_bonds_alone": 140, "in_the_pure_crystal": 19}, "16 THz": {"by_the_defects": 160, "by_their_mass_alone": 68, "by_their_bonds_alone": 110, "in_the_pure_crystal": 22}, "24 THz": {"by_the_defects": 140, "by_their_mass_alone": 79, "by_their_bonds_alone": 97, "in_the_pure_crystal": 42}}}, "lowest_resonance": {"frequency_THz": 6.8}, "the_guest's_neighbours": [{"to": "3 C", "distance_Å": 1.8, "stretching_constant_eV_per_Å2": 14.3}, {"to": "1 C", "distance_Å": 1.83, "stretching_constant_eV_per_Å2": 14.6}], "C's_neighbours_in_the_pure_crystal": [{"to": "4 C", "distance_Å": 1.54, "stretching_constant_eV_per_Å2": 14.2}], "principal_stiffnesses_against_moving_that_atom_alone_eV_per_Å2": {"Se": [31.5, 44.1, 44.1], "C in the pure crystal": [45.1, 45.1, 45.1]}}}, "agreement": "At 300 K, 1e20 of these defects per cm³ lower the mean conductivity by 83% in r²SCAN, 83% in HSE06 and 84% in PBEsol. So the methods agree closely on the added resistivity, whose largest value is 1.15 times the smallest. Beside that of the C that it replaces, the guest's mean stiffness is 4% lower in r²SCAN, 4% lower in HSE06 and 12% lower in PBEsol. In every method the changes of mass and of the bonds scatter about equally. The lowest resonance is at 7.8 THz in r²SCAN, 7.9 THz in HSE06 and 6.8 THz in PBEsol.", "structure": {"host": {"cell_in_Å": {"r²SCAN": {"a": 3.561}, "HSE06": {"a": 3.543}, "PBEsol": {"a": 3.555}}, "sites_in_r²SCAN": [["C", "8a", 0.125, 0.125, 0.125]], "origin_choice": 2, "starting_structure": "a measured one from the Crystallography Open Database"}, "the_guest's_place_in_r²SCAN_as_fractions_of_the_cell": [0.1, 0.1, 0.15], "nearby_atoms_in_r²SCAN_in_Å_from_the_guest_with_x_along_a_and_y_in_the_plane_of_a_and_b": [["Se", 0.0, 0.0, 0.0], ["C", 1.19, -0.95, 0.95], ["C", -0.95, 1.19, 0.95], ["C", -0.95, -0.95, -1.19], ["C", 1.07, 1.07, -1.07], ["C", -1.73, -1.73, -0.12], ["C", -1.73, 0.12, 1.73], ["C", 0.12, -1.73, 1.73], ["C", 0.08, 1.94, 1.74], ["C", 0.08, -1.74, -1.94], ["C", -1.74, 0.08, -1.94], ["C", -1.74, 1.94, -0.08], ["C", 1.94, -1.74, -0.08], ["C", 1.94, 0.08, 1.74], ["C", 1.89, 1.89, -0.08], ["C", 1.89, 0.08, -1.89], ["C", 0.08, 1.89, -1.89]]}, "notes": {"on all the methods": ["These values are for this defect alone, spread at random, with no clusters or precipitates. The higher concentrations may be far more than the crystal can dissolve.", "A charged defect comes with free carriers or with other defects that balance its charge, and their own scattering is left out, as is any heat that carriers conduct. For a shallow dopant, the free carriers can scatter more than the dopant does.", "Scattering by the defect's spin, or by its hopping between equivalent distortions, is left out.", "Spin–orbit coupling is left out.", "In r²SCAN, the added resistivity at 1e20 per cm³ changes by 1.4% without the finest mesh of wavevectors, by relaxation times, and by 2.7% if the second neighbours' own force constants come from the strain alone.", "In the small supercell, one k-point leaves a force of up to 0.50 eV/Å in r²SCAN on the structure that was relaxed with several. So the defect feels its periodic images strongly there, and the other methods' differences from r²SCAN are less sure.", "The pure crystal's own force constants and scattering rates were calculated once beforehand, in 65 core-hours, which the runs below leave out.", "VASP prints its BRMIX warning once in a charged cell's first, rough run, since that starts from neutral atoms' density. That one is harmless."], "on r²SCAN": ["Left free, it lost some of the symmetry of r²SCAN's structure in the small supercell, but gained only 2 meV by that. The single k-point lacks that symmetry too and is the likely cause, so it was relaxed again with the symmetry held, and that is the structure used."], "on HSE06": ["Force constants that should be equal differ from their mean by up to 3.79 eV/Å², or 7.8% of a host atom's stiffness, so they are rough.", "Left free, it lost some of the symmetry of r²SCAN's structure in the small supercell, but gained under 1 meV by that. The single k-point lacks that symmetry too and is the likely cause, so it was relaxed again with the symmetry held, and that is the structure used."], "on PBEsol": ["Force constants that should be equal differ from their mean by up to 4.24 eV/Å², or 9.4% of a host atom's stiffness, so they are rough.", "Relaxed with one k-point, it left r²SCAN's structure. So it was relaxed again with 4 symmetric ones, from both structures. The lower result is used, or that from r²SCAN's if they lie within 3 meV. That structure lies within 0.01 Å of r²SCAN's."]}, "run_times": ["r²SCAN relaxation in VASP, 3 runs (64 to 216 atoms): 315 to 697 s each on 32 vCPUs (AMD EPYC, Intel Xeon).", "r²SCAN relaxation in VASP (64 atoms): 83 s on 16 vCPUs (AMD EPYC).", "r²SCAN force constants in VASP, 2 runs (64 atoms): 1,379 to 1,868 s each on 16 vCPUs (AMD EPYC, Intel Xeon).", "the change in the force constants, and the supercell's stability, 18 runs: 2 to 3 s each on 4 vCPUs (AMD EPYC, Intel Xeon).", "r²SCAN force constants in VASP, 5 runs (216 atoms): 739 to 1,493 s each on 32 vCPUs (AMD EPYC, Intel Xeon).", "the change in the force constants, matched between the supercells, 3 runs: 2 to 3 s each on 4 vCPUs (AMD EPYC, Intel Xeon).", "the T-matrix, and the Boltzmann equation in phono3py, 3 runs: 329 to 400 s each on 16 vCPUs (AMD EPYC, Intel Xeon).", "the scattering's phase shifts, for any resonances, 3 runs: 81 to 98 s each on 16 vCPUs (AMD EPYC, Intel Xeon).", "HSE06 relaxation in VASP, 2 runs (64 atoms): 253 to 394 s each on 16 vCPUs (AMD EPYC, Intel Xeon).", "HSE06 single point, with the orbitals' phases, in VASP (64 atoms): 182 s on 16 vCPUs (AMD EPYC).", "HSE06 force constants in VASP, 2 runs (64 atoms): 1,209 to 2,084 s each on 16 vCPUs (Intel Xeon).", "PBEsol relaxation in VASP, 4 runs (64 atoms): 31 to 250 s each on 16 vCPUs (AMD EPYC, Intel Xeon).", "PBEsol force constants in VASP, 3 runs (64 atoms): 305 to 708 s each on 16 vCPUs (AMD EPYC, Intel Xeon).", "PBEsol relaxation in VASP, 2 runs (64 atoms): 130 to 271 s each on 32 vCPUs (AMD EPYC, Intel Xeon)."]}